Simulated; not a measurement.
{"series": "A molecule breaks one of its bonds on a bare surface (the surface: bare Re(0001))", "what_changes": "the etchant", "about": "These values are gathered from the members' own records, and the series may have further members that aren't given here. A pair of members is compared in the methods that have both. The methods disagree on it if two put it in opposite orders, each by more than any stated margin, and it's otherwise too close to tell if one is within that margin. Signs are counted likewise. A percentage is null where the mean size is within the margin. Agreement between methods doesn't show that they're right.", "quantities": [{"quantity": "the barrier from the lowest earlier minimum on the surface to the saddle, in eV", "methods_and_checks": ["Plane-wave PAW DFT on slabs in the DFT code, with no zero-point terms. A learned potential proposed the structures, r²SCAN+rVV10 converged them, and any other method is a single point on those. This sort of step hasn't been checked against measurements. Where 17 saddles from the same search were set against experiments, mostly for small molecules on silicon and metals, r²SCAN+rVV10's energy from the gas was off by 0.38 eV on average (70% of their mean size), and too low in 16. In a related check of 14 measured bonds of H, O, Cl and I atoms to metals, r²SCAN+rVV10 overbound by a mean 12% (28% in the four with a halogen), where RPBE erred by 5%. RPBE has no dispersion term, so can put a state that dispersion binds, as it does a large adsorbed molecule, far too high. The methods' agreement is therefore also counted without it."], "members": [{"member": "CCl₄", "note": "Its path leads to CCl₃ (on 2 Re) + Cl (on 3 Re), in a form 1.46 eV above the lowest product found in r²SCAN+rVV10. The barrier to that one wasn't calculated.", "r²SCAN+rVV10": 0.06, "rev-vdW-DF2": 0.04, "RPBE": 0.01}, {"member": "CF₄", "note": "Its value was withheld."}, {"member": "CHF₃", "note": "Its own record lists a doubt. ", "r²SCAN+rVV10": 1.48, "rev-vdW-DF2": 1.4, "RPBE": 1.43}, {"member": "CH₃Cl", "r²SCAN+rVV10": 0.47, "rev-vdW-DF2": 0.46, "RPBE": 0.5}, {"member": "CH₃F", "r²SCAN+rVV10": 1.2, "rev-vdW-DF2": 1.14, "RPBE": 1.2}, {"member": "ClF₃", "note": "A path with no barrier was found."}, {"member": "Cl₂", "note": "A path with no barrier was found."}, {"member": "HBr", "note": "A path with no barrier was found."}, {"member": "HCl", "note": "Its own record lists a doubt. Its saddle is very loose, or another motion's.", "r²SCAN+rVV10": 0.01, "rev-vdW-DF2": 0.01, "RPBE": 0.0}, {"member": "HF", "r²SCAN+rVV10": 0.25, "rev-vdW-DF2": 0.24, "RPBE": 0.33}, {"member": "NF₃", "r²SCAN+rVV10": 0.04, "rev-vdW-DF2": -0.02, "RPBE": 0.01}, {"member": "SF₆", "note": "Its own record lists a doubt. Its path leads to 3 F (each on 1 Re) + SF₃ (near the surface, with no covalent bond to it), in a form 2.13 eV above the lowest product found in r²SCAN+rVV10. The barrier to that one wasn't calculated.", "r²SCAN+rVV10": 0.23, "rev-vdW-DF2": 0.06, "RPBE": 0.37}, {"member": "XeF₂", "note": "A path with no barrier was found."}], "agreement": {"margin": 0.03, "all methods but RPBE": {"on_each_member's_sign": {"agree": 6, "disagree": 0, "too_close_to_tell": 2}, "on_each_pair's_order": {"agree": 23, "disagree": 0, "too_close_to_tell": 5}}, "all methods": {"on_each_member's_sign": {"agree": 5, "disagree": 0, "too_close_to_tell": 3}, "on_each_pair's_order": {"agree": 23, "disagree": 1, "too_close_to_tell": 4}}, "rev-vdW-DF2 against r²SCAN+rVV10": {"on_each_member's_sign": {"agree": 6, "disagree": 0, "too_close_to_tell": 2}, "on_each_pair's_order": {"agree": 23, "disagree": 0, "too_close_to_tell": 5}, "mean_difference": -0.0513, "mean_absolute_difference_as_percent_of_the_mean_size": 11.0, "mean_absolute_difference_in_changes_between_members_as_percent_of_their_mean_size": 10.0}, "RPBE against r²SCAN+rVV10": {"on_each_member's_sign": {"agree": 5, "disagree": 0, "too_close_to_tell": 3}, "on_each_pair's_order": {"agree": 24, "disagree": 0, "too_close_to_tell": 4}, "mean_difference": 0.0137, "mean_absolute_difference_as_percent_of_the_mean_size": 10.4, "mean_absolute_difference_in_changes_between_members_as_percent_of_their_mean_size": 12.5}}}, {"quantity": "the largest rise on the whole way from the reactants to the products, any desorption included, in eV", "methods_and_checks": ["Plane-wave PAW DFT on slabs in the DFT code, with no zero-point terms. A learned potential proposed the structures, r²SCAN+rVV10 converged them, and any other method is a single point on those. This sort of step hasn't been checked against measurements. Where 17 saddles from the same search were set against experiments, mostly for small molecules on silicon and metals, r²SCAN+rVV10's energy from the gas was off by 0.38 eV on average (70% of their mean size), and too low in 16. In a related check of 14 measured bonds of H, O, Cl and I atoms to metals, r²SCAN+rVV10 overbound by a mean 12% (28% in the four with a halogen), where RPBE erred by 5%. RPBE has no dispersion term, so can put a state that dispersion binds, as it does a large adsorbed molecule, far too high. The methods' agreement is therefore also counted without it."], "members": [{"member": "CCl₄", "note": "Its path leads to CCl₃ (on 2 Re) + Cl (on 3 Re), in a form 1.46 eV above the lowest product found in r²SCAN+rVV10. The barrier to that one wasn't calculated.", "r²SCAN+rVV10": 0.06, "rev-vdW-DF2": 0.04, "RPBE": 0.12}, {"member": "CF₄", "note": "Its value was withheld."}, {"member": "CHF₃", "note": "Its own record lists a doubt. ", "r²SCAN+rVV10": 1.48, "rev-vdW-DF2": 1.4, "RPBE": 1.63}, {"member": "CH₃Cl", "r²SCAN+rVV10": 0.47, "rev-vdW-DF2": 0.46, "RPBE": 0.55}, {"member": "CH₃F", "r²SCAN+rVV10": 1.2, "rev-vdW-DF2": 1.14, "RPBE": 1.38}, {"member": "ClF₃", "note": "No saddle was found. Its own record lists a doubt.", "r²SCAN+rVV10": 0.0}, {"member": "Cl₂", "note": "No saddle was found.", "r²SCAN+rVV10": 0.0}, {"member": "HBr", "note": "No saddle was found.", "r²SCAN+rVV10": 0.0}, {"member": "HCl", "note": "Its own record lists a doubt. Its saddle is very loose, or another motion's.", "r²SCAN+rVV10": 0.01, "rev-vdW-DF2": 0.01, "RPBE": 0.14}, {"member": "HF", "r²SCAN+rVV10": 0.25, "rev-vdW-DF2": 0.24, "RPBE": 0.38}, {"member": "NF₃", "r²SCAN+rVV10": 0.04, "rev-vdW-DF2": 0.0, "RPBE": 0.26}, {"member": "SF₆", "note": "Its own record lists a doubt. Its path leads to 3 F (each on 1 Re) + SF₃ (near the surface, with no covalent bond to it), in a form 2.13 eV above the lowest product found in r²SCAN+rVV10. The barrier to that one wasn't calculated.", "r²SCAN+rVV10": 0.23, "rev-vdW-DF2": 0.06, "RPBE": 0.59}, {"member": "XeF₂", "note": "No saddle was found.", "r²SCAN+rVV10": 0.0}], "agreement": {"margin": 0.03, "all methods but RPBE": {"on_each_member's_sign": {"agree": 6, "disagree": 0, "too_close_to_tell": 2}, "on_each_pair's_order": {"agree": 23, "disagree": 0, "too_close_to_tell": 5}}, "all methods": {"on_each_member's_sign": {"agree": 6, "disagree": 0, "too_close_to_tell": 2}, "on_each_pair's_order": {"agree": 22, "disagree": 3, "too_close_to_tell": 3}}, "rev-vdW-DF2 against r²SCAN+rVV10": {"on_each_member's_sign": {"agree": 6, "disagree": 0, "too_close_to_tell": 2}, "on_each_pair's_order": {"agree": 23, "disagree": 0, "too_close_to_tell": 5}, "mean_difference": -0.0488, "mean_absolute_difference_as_percent_of_the_mean_size": 10.4, "mean_absolute_difference_in_changes_between_members_as_percent_of_their_mean_size": 9.9}, "RPBE against r²SCAN+rVV10": {"on_each_member's_sign": {"agree": 7, "disagree": 0, "too_close_to_tell": 1}, "on_each_pair's_order": {"agree": 23, "disagree": 1, "too_close_to_tell": 4}, "mean_difference": 0.164, "mean_absolute_difference_as_percent_of_the_mean_size": 35.0, "mean_absolute_difference_in_changes_between_members_as_percent_of_their_mean_size": 17.1}}}, {"quantity": "the saddle's energy from the gas, in eV", "methods_and_checks": ["Plane-wave PAW DFT on slabs in the DFT code, with no zero-point terms. A learned potential proposed the structures, r²SCAN+rVV10 converged them, and any other method is a single point on those. This sort of step hasn't been checked against measurements. Where 17 saddles from the same search were set against experiments, mostly for small molecules on silicon and metals, r²SCAN+rVV10's energy from the gas was off by 0.38 eV on average (70% of their mean size), and too low in 16. In a related check of 14 measured bonds of H, O, Cl and I atoms to metals, r²SCAN+rVV10 overbound by a mean 12% (28% in the four with a halogen), where RPBE erred by 5%. RPBE has no dispersion term, so can put a state that dispersion binds, as it does a large adsorbed molecule, far too high. The methods' agreement is therefore also counted without it."], "members": [{"member": "CCl₄", "note": "Its path leads to CCl₃ (on 2 Re) + Cl (on 3 Re), in a form 1.46 eV above the lowest product found in r²SCAN+rVV10. The barrier to that one wasn't calculated.", "r²SCAN+rVV10": -1.48, "rev-vdW-DF2": -1.22, "RPBE": 0.12}, {"member": "CF₄", "note": "Its value was withheld."}, {"member": "CHF₃", "note": "Its own record lists a doubt. ", "r²SCAN+rVV10": 1.21, "rev-vdW-DF2": 1.25, "RPBE": 1.63}, {"member": "CH₃Cl", "r²SCAN+rVV10": -0.25, "rev-vdW-DF2": -0.13, "RPBE": 0.55}, {"member": "CH₃F", "r²SCAN+rVV10": 0.78, "rev-vdW-DF2": 0.87, "RPBE": 1.38}, {"member": "ClF₃", "note": "A path with no barrier was found."}, {"member": "Cl₂", "note": "A path with no barrier was found."}, {"member": "HBr", "note": "A path with no barrier was found."}, {"member": "HCl", "note": "Its own record lists a doubt. Its saddle is very loose, or another motion's.", "r²SCAN+rVV10": -0.39, "rev-vdW-DF2": -0.3, "RPBE": 0.14}, {"member": "HF", "r²SCAN+rVV10": -0.08, "rev-vdW-DF2": 0.02, "RPBE": 0.38}, {"member": "NF₃", "r²SCAN+rVV10": -0.57, "rev-vdW-DF2": -0.45, "RPBE": 0.26}, {"member": "SF₆", "note": "Its own record lists a doubt. Its path leads to 3 F (each on 1 Re) + SF₃ (near the surface, with no covalent bond to it), in a form 2.13 eV above the lowest product found in r²SCAN+rVV10. The barrier to that one wasn't calculated.", "r²SCAN+rVV10": -0.09, "rev-vdW-DF2": -0.14, "RPBE": 0.59}, {"member": "XeF₂", "note": "A path with no barrier was found."}], "agreement": {"margin": 0.03, "all methods but RPBE": {"on_each_member's_sign": {"agree": 7, "disagree": 0, "too_close_to_tell": 1}, "on_each_pair's_order": {"agree": 26, "disagree": 0, "too_close_to_tell": 2}}, "all methods": {"on_each_member's_sign": {"agree": 2, "disagree": 6}, "on_each_pair's_order": {"agree": 23, "disagree": 3, "too_close_to_tell": 2}}, "rev-vdW-DF2 against r²SCAN+rVV10": {"on_each_member's_sign": {"agree": 7, "disagree": 0, "too_close_to_tell": 1}, "on_each_pair's_order": {"agree": 26, "disagree": 0, "too_close_to_tell": 2}, "mean_difference": 0.0963, "mean_absolute_difference_as_percent_of_the_mean_size": 17.9, "mean_absolute_difference_in_changes_between_members_as_percent_of_their_mean_size": 10.0}, "RPBE against r²SCAN+rVV10": {"on_each_member's_sign": {"agree": 2, "disagree": 6}, "on_each_pair's_order": {"agree": 24, "disagree": 2, "too_close_to_tell": 2}, "mean_difference": 0.74, "mean_absolute_difference_as_percent_of_the_mean_size": 122.1, "mean_absolute_difference_in_changes_between_members_as_percent_of_their_mean_size": 41.2}}}, {"quantity": "the adsorption energy, in eV", "methods_and_checks": ["Plane-wave PAW DFT on slabs in the DFT code, with no zero-point terms. A learned potential proposed the structures, r²SCAN+rVV10 converged them, and any other method is a single point on those. This sort of step hasn't been checked against measurements. Where 17 saddles from the same search were set against experiments, mostly for small molecules on silicon and metals, r²SCAN+rVV10's energy from the gas was off by 0.38 eV on average (70% of their mean size), and too low in 16. In a related check of 14 measured bonds of H, O, Cl and I atoms to metals, r²SCAN+rVV10 overbound by a mean 12% (28% in the four with a halogen), where RPBE erred by 5%. RPBE has no dispersion term, so can put a state that dispersion binds, as it does a large adsorbed molecule, far too high. The methods' agreement is therefore also counted without it."], "members": [{"member": "CCl₄", "r²SCAN+rVV10": -1.54, "rev-vdW-DF2": -1.26, "RPBE": 0.11}, {"member": "CF₄", "r²SCAN+rVV10": -0.26, "rev-vdW-DF2": -0.14, "RPBE": 0.19}, {"member": "CHF₃", "note": "Its own record lists a doubt. ", "r²SCAN+rVV10": -0.27, "rev-vdW-DF2": -0.15, "RPBE": 0.2}, {"member": "CH₃Cl", "r²SCAN+rVV10": -0.72, "rev-vdW-DF2": -0.59, "RPBE": 0.06}, {"member": "CH₃F", "r²SCAN+rVV10": -0.42, "rev-vdW-DF2": -0.27, "RPBE": 0.18}, {"member": "HCl", "note": "Its own record lists a doubt.", "r²SCAN+rVV10": -0.4, "rev-vdW-DF2": -0.3, "RPBE": 0.14}, {"member": "HF", "r²SCAN+rVV10": -0.33, "rev-vdW-DF2": -0.22, "RPBE": 0.05}, {"member": "NF₃", "r²SCAN+rVV10": -0.6, "rev-vdW-DF2": -0.43, "RPBE": 0.24}, {"member": "SF₆", "note": "Its own record lists a doubt.", "r²SCAN+rVV10": -0.32, "rev-vdW-DF2": -0.2, "RPBE": 0.22}], "agreement": {"margin": 0.03, "all methods but RPBE": {"on_each_member's_sign": {"agree": 9, "disagree": 0}, "on_each_pair's_order": {"agree": 33, "disagree": 0, "too_close_to_tell": 3}}, "all methods": {"on_each_member's_sign": {"agree": 0, "disagree": 9}, "on_each_pair's_order": {"agree": 17, "disagree": 9, "too_close_to_tell": 10}}, "rev-vdW-DF2 against r²SCAN+rVV10": {"on_each_member's_sign": {"agree": 9, "disagree": 0}, "on_each_pair's_order": {"agree": 33, "disagree": 0, "too_close_to_tell": 3}, "mean_difference": 0.144, "mean_absolute_difference_as_percent_of_the_mean_size": 26.7, "mean_absolute_difference_in_changes_between_members_as_percent_of_their_mean_size": 13.6}, "RPBE against r²SCAN+rVV10": {"on_each_member's_sign": {"agree": 0, "disagree": 9}, "on_each_pair's_order": {"agree": 17, "disagree": 9, "too_close_to_tell": 10}, "mean_difference": 0.694, "mean_absolute_difference_as_percent_of_the_mean_size": 128.6, "mean_absolute_difference_in_changes_between_members_as_percent_of_their_mean_size": 97.3}}}, {"quantity": "the reaction energy, in eV"}]}